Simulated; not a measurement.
{"what": "The passage of one Se atom through monolayer h-BN with a single B vacancy.", "series": ["Non-metal atoms through monolayer h-BN with a single B vacancy (the atom changes)", "Se atoms through openings in monolayer h-BN (the opening changes)"], "method": "Plane-wave PAW DFT in VASP 6.6.1, with Gaussian smearing of 0.01 eV, and a correction of the energy for the cell's dipole. Structures, and every value that names no other method, are from r²SCAN+rVV10 on Γ alone, at its own lattice constant. Structures, paths and vibrations are on quicker settings (450 eV, coarser grids and softer datasets), and the values under energies are single points at 500 eV. At each minimum and top the next lower total moment was tried too. So was the next higher, if the free guest and the empty sheet have that much, if moments were opposed, or if the gap for turning a spin was under 1.2 eV. Where a low-lying state had two or more unpaired electrons on separate atoms, one start with those opposed was tried as well. The values of HSE06+D3(BJ), rev-vdW-DF2, RPBE+D3(0) are single points at those structures, from r²SCAN+rVV10's lowest spin state and any of another total within 0.4 eV, and not their own minima or saddles. D3 is added by the library dftd3, with no three-body term. The periodic cell is neutral, with one guest, and the sheet free-standing, with no substrate or field. Spin is collinear, with no spin–orbit coupling. Energies are static, with no zero-point or thermal terms, except where they say so.", "search": "The learned potential PET-MAD-S 1.6 proposed the structures: it dropped the atom on up to ten spots of each face (or of one, where they're alike) and put it at 16 random places in the sheet, all within 2.3 Å of the defect's middle, and relaxed 8 ways through, of which 1 had its minima relaxed in DFT. The minima and tops given here were then relaxed in r²SCAN+rVV10, with every atom free and the cell fixed, by our own optimiser. A hop's images were roughly relaxed across it, each with a spring to its proposed place, and its saddle was then converged with no spring. A saddle's order was tested only in the guest's own vibrations. The atom was also dropped into the widest channel in r²SCAN+rVV10 itself, and straight over the potential's best landing if that lay within the sheet and no other drop had reached it. The path is the lowest over all those hops, which may be joined through copies by symmetry. Hops that looked far lower than the highest weren't climbed. No path was tried on which the atom stays behind in place of one of the sheet's, or carries one away, so a lower route may exist.", "lab_check": "This kind missed its only measured barrier: r²SCAN+rVV10 gives 4.2 eV for H through flat graphene, four times the 1.0 eV that one lab infers for it (Sun et al., arXiv:1912.09220), perhaps of another process. H's binding to graphene is within 3% of a value inferred from its lifetime on graphite, and Si's bond in graphene's vacancy within 4% of its imaged length. Six of seven observed sites or moments are right. The exception is H on h-BN, which is seen on B in a thin film, and here rests unbonded. Nothing is checked for the chalcogenides, or for a barrier at a defect.", "known_errors": "The search can miss a lower path or minimum. Two random cases that were searched again, harder and from another seed, gave the same within 1 meV, which is too few to say how often. The cell's size is still untested for atoms. The other functionals are at the main one's lattice constant, so part of their spread is strain. In graphene and h-BN, RPBE gains about 0.8 eV for each Å by which the sheet's bonds lengthen in all, which can be most of a low barrier, and rev-vdW-DF2 a third of that. ", "definitions": "A minimum counts if the guest has pulled none of the sheet's atoms from its place and lies within 3.1 Å of the defect's axis, or else only where no other was found. A landing is the lowest such one that an atom dropped from that side relaxed into, which can lie within the sheet, or any lower one on the paths at over 0.5 Å from the middle on that side, if the way from there has the same top. A barrier is the path's top over that landing, so it leaves out the energy to get away again afterwards. The binding energy is the free atom's and the empty sheet's, less that of the deepest minimum that counts, which needn't lie on the path. A height is over the sheet's middle plane, as that lies about the atom. ", "empty_sheet": {"cell": "N36B35", "lattice_constant_A": 2.498, "faces_are_alike": true, "widest_straight_channel_radius_to_the_nuclei_A": 1.55, "buckling_A": 0.58, "cell_moment_muB": {"r²SCAN+rVV10": 1.0, "HSE06+D3(BJ)": 1.0, "rev-vdW-DF2": 1.0, "RPBE+D3(0)": 1.0}, "largest_opposed_moments_in_the_atoms'_spheres_muB": {"r²SCAN+rVV10": [0.61, -0.55], "HSE06+D3(BJ)": [0.62, -0.57], "rev-vdW-DF2": [0.52, -0.38], "RPBE+D3(0)": [0.53, -0.42]}, "gap_between_the_cells_levels_at_Γ_eV": {"r²SCAN+rVV10": 1.27, "HSE06+D3(BJ)": 2.17}, "about": "It was relaxed from the lowest form that an earlier search, in our DFT code, had found from starts near the plain cut. One whose atoms have hopped to other sites could be lower.", "largest_move_as_the_opening_relaxed_A": 0.33}, "free_atom_moment_muB": {"r²SCAN+rVV10": 2.0, "HSE06+D3(BJ)": 2.0, "rev-vdW-DF2": 2.0, "RPBE+D3(0)": 2.0}, "outcome": "In r²SCAN+rVV10 the top lies 2.2 eV under the free atom, so the barrier and any rate are only those of moving between two bound sites, and not of getting free. In r²SCAN+rVV10 the opening holds the atom 5.2 eV more tightly than the perfect sheet's face does, so getting away costs more than passing.", "energies": {"barrier_from_above_eV": {"r²SCAN+rVV10": 3.42, "HSE06+D3(BJ)": 3.39, "rev-vdW-DF2": 3.37, "RPBE+D3(0)": 3.42}, "binding_energy_eV": {"r²SCAN+rVV10": 5.63, "HSE06+D3(BJ)": 5.93, "rev-vdW-DF2": 5.98, "RPBE+D3(0)": 5.43}, "top_over_the_free_atom_eV": {"r²SCAN+rVV10": -2.21, "HSE06+D3(BJ)": -2.53, "rev-vdW-DF2": -2.61, "RPBE+D3(0)": -2.01}, "deepest_minimum_over_an_adatom_on_the_perfect_sheet_eV": {"r²SCAN+rVV10": -5.18, "HSE06+D3(BJ)": -5.45, "rev-vdW-DF2": -5.31, "RPBE+D3(0)": -5.03}, "top_over_an_adatom_on_the_perfect_sheet_eV": {"r²SCAN+rVV10": -1.76, "HSE06+D3(BJ)": -2.05, "rev-vdW-DF2": -1.94, "RPBE+D3(0)": -1.6}}, "agreement": {"barrier_from_above": "The 4 functionals span 0.050 eV (1% of r²SCAN+rVV10's value), and agree on the sign.", "binding_energy": "The 4 functionals span 0.55 eV (10% of r²SCAN+rVV10's value), and agree on the sign.", "top_over_the_free_atom": "The 4 functionals span 0.60 eV (27% of r²SCAN+rVV10's value), and agree on the sign."}, "the_guest's_vibrations_per_cm": {"about": "Harmonic, and negative where imaginary. The sheet is held still, so the top's lowest, which is taken as the one along the path, can be real. Those under about 100, or 200 for H, are within the noise.", "at_the_landing_from_above": [200, 283, 303], "at_the_top": [-314, 326, 363]}, "what_zero_point_energy_would_add_to_the_barrier_eV": -0.01, "rates": {"about": "Passages a second of an atom at the upper landing, by harmonic transition-state theory with no tunnelling: the prefactor times exp(−barrier/kT). The prefactor has only the guest's own vibrations and zero-point energy, with the sheet held still and soft or imaginary modes taken as at least 50 cm⁻¹, so it's rough, by a factor of ten or more. It leaves out getting away on the far side, and the atom's leaving, pairing or etching the sheet by easier ways.", "at_25_C": {"log10_of_the_prefactor_per_s": 12.6, "log10_of_the_rate_per_s": {"r²SCAN+rVV10": -45.2, "HSE06+D3(BJ)": -44.7, "rev-vdW-DF2": -44.3, "RPBE+D3(0)": -45.2}, "spread_in_decades": 0.8}, "at_400_C": {"log10_of_the_prefactor_per_s": 12.6, "log10_of_the_rate_per_s": {"r²SCAN+rVV10": -13.0, "HSE06+D3(BJ)": -12.7, "rev-vdW-DF2": -12.6, "RPBE+D3(0)": -13.0}, "spread_in_decades": 0.4}}, "landing_from_above": {"height_A": 1.29, "nearest_neighbours_A": {"N": [1.82, 1.82]}, "moment_in_the_guest's_paw_sphere_muB": 0.32, "guest_bader_charge_e": 1.12, "largest_move_of_a_sheet_atom_A": 0.98, "cell_moment_muB": {"r²SCAN+rVV10": 1.0, "HSE06+D3(BJ)": 1.0, "rev-vdW-DF2": 1.0, "RPBE+D3(0)": 1.0}, "gap_between_the_cells_levels_at_Γ_eV": {"r²SCAN+rVV10": 1.46, "HSE06+D3(BJ)": 2.2}}, "top_of_the_path": {"height_A": -0.07, "nearest_neighbours_A": {"N": [1.8, 1.81]}, "moment_in_the_guest's_paw_sphere_muB": 0.07, "guest_bader_charge_e": 0.82, "largest_move_of_a_sheet_atom_A": 1.39, "cell_moment_muB": {"r²SCAN+rVV10": 1.0, "HSE06+D3(BJ)": 1.0, "rev-vdW-DF2": 1.0, "RPBE+D3(0)": 1.0}, "gap_between_the_cells_levels_at_Γ_eV": {"r²SCAN+rVV10": 0.89, "HSE06+D3(BJ)": 1.75}, "energy_of_deforming_the_sheet_alone_eV": 1.46}, "path": {"about": "From above to below, in r²SCAN+rVV10 on the quicker settings. Energies count from the landing from above, and the images' include the smearing's entropy. Images are only roughly relaxed, on springs, and can lie a few per cent over a saddle. Of two humps in a hop that mirror each other only one was climbed.", "steps": [{"minimum_eV": 0.0, "height_A": 1.29, "nearest_neighbours_A": {"N": [1.82, 1.82]}}, {"hop": "climbed", "top_eV": 3.41, "images_height_A": [1.29, 1.11, 0.83, 0.36, -0.07, -0.69, -1.09, -1.29], "images_eV": [0.0, 0.35, 1.22, 2.51, 3.41, 1.7, 0.36, 0.0], "images_cell_moment_muB": [1.0, 1.0, 1.0, 1.0, 1.0, 1.0, 1.0, 1.0]}, {"minimum_eV": 0.0, "height_A": -1.29, "nearest_neighbours_A": {"N": [1.82, 1.82]}}], "crosses_this_far_from_the_axis_A": 0.1}, "structures": {"about": "Cartesian positions in Å, from r²SCAN+rVV10, of the guest and then of 24 of the sheet's atoms about its way.", "cell": [[14.99, 0.0, 0.0], [-7.495, 12.982, 0.0], [0.0, 0.0, 14.0]], "empty": ["N 1.34 -0.77 -0.01", "B -1.26 2.15 0.11", "N 0.02 1.58 0.28", "N -1.25 3.61 0.11", "B 1.22 -2.18 0.00", "N 2.49 -2.88 0.02", "B 2.49 0.03 -0.01", "N 3.75 -0.72 -0.02", "B 1.28 2.18 0.11", "N 2.52 1.46 0.01", "B 0.00 4.33 0.10", "N 1.26 3.63 0.10", "B 3.74 -2.16 0.00", "B 3.76 2.18 -0.01", "N -3.75 -0.73 -0.11", "B -3.75 -2.17 -0.10", "N -2.51 -2.90 -0.10", "B -2.50 0.01 -0.12", "N -1.36 -0.81 -0.30", "B -3.75 2.16 0.00", "N -2.50 1.44 -0.01", "B 0.00 -4.34 0.01", "B -1.25 -2.20 -0.12", "N -0.01 -2.91 -0.02"], "landing_from_above": ["Se 0.00 -0.12 1.63", "N 1.39 -0.80 0.68", "B -1.24 2.18 0.14", "N 0.00 1.52 0.22", "N -1.26 3.62 -0.07", "B 1.28 -2.21 0.40", "N 2.50 -2.90 0.09", "B 2.54 0.01 0.33", "N 3.76 -0.72 0.07", "B 1.24 2.18 0.14", "N 2.50 1.45 0.26", "B 0.00 4.33 -0.13", "N 1.26 3.62 -0.07", "B 3.75 -2.16 0.01", "B 3.75 2.17 0.08", "N -3.76 -0.72 0.07", "B -3.75 -2.16 0.01", "N -2.50 -2.90 0.09", "B -2.54 0.01 0.33", "N -1.39 -0.80 0.68", "B -3.75 2.17 0.08", "N -2.50 1.45 0.26", "B 0.00 -4.33 0.16", "B -1.28 -2.21 0.40", "N 0.00 -2.90 0.40"], "top_of_the_path": ["Se 0.05 -0.03 -0.13", "N 1.62 -0.93 -1.36", "B -1.27 2.23 0.48", "N 0.03 1.64 0.54", "N -1.27 3.66 0.37", "B 1.33 -2.20 -0.68", "N 2.54 -2.93 -0.40", "B 2.57 -0.05 -0.68", "N 3.80 -0.74 -0.40", "B 1.28 2.21 0.10", "N 2.45 1.40 -0.32", "B 0.00 4.35 0.22", "N 1.26 3.64 0.09", "B 3.78 -2.18 -0.34", "B 3.72 2.14 -0.23", "N -3.80 -0.73 0.38", "B -3.77 -2.18 0.22", "N -2.52 -2.91 0.10", "B -2.57 -0.02 0.49", "N -1.40 -0.85 0.56", "B -3.76 2.17 0.35", "N -2.50 1.44 0.47", "B 0.00 -4.29 -0.23", "B -1.28 -2.21 0.11", "N 0.01 -2.82 -0.32"]}, "run_times": ["r²SCAN+rVV10 relaxations of the perfect sheet's unit in VASP, at eight lattice constants (2 atoms): 412 s on 8 vCPUs (AMD EPYC).", "r²SCAN+rVV10 relaxation in VASP, with any trials of other spin states, 6 runs (71 to 72 atoms): 1,541 to 7,282 s each on 16 vCPUs (AMD EPYC, Intel Xeon).", "a search for resting places and paths, by the learned potential PET-MAD-S 1.6 (72 atoms): 509 s on 8 vCPUs (Intel Xeon).", "r²SCAN+rVV10 relaxation of one image across its path, in VASP, 6 runs (72 atoms): 1,522 to 3,093 s each on 16 vCPUs (AMD EPYC).", "r²SCAN+rVV10 search for a saddle in VASP, with the guest's vibrations and any trials of other spin states there (72 atoms): 11,325 s on 16 vCPUs (Intel Xeon).", "single points in VASP, with any trials of other spin states, by r²SCAN+rVV10, rev-vdW-DF2, RPBE+D3(0), 3 runs (71 to 72 atoms): 1,186 to 1,744 s each on 16 vCPUs (AMD EPYC).", "single points in VASP, with any trials of other spin states, by r²SCAN+rVV10, HSE06+D3(BJ), 3 runs (71 to 72 atoms): 706 to 1,140 s each on 32 vCPUs (AMD EPYC).", "single points in VASP, with any trials of other spin states, by r²SCAN+rVV10 (71 atoms): 668 s on 16 vCPUs (Intel Xeon).", "the guest's vibrations by finite differences, in r²SCAN+rVV10, in VASP (72 atoms): 875 s on 16 vCPUs (AMD EPYC).", "single points in VASP, with any trials of other spin states, by r²SCAN+rVV10, rev-vdW-DF2, RPBE+D3(0) (1 atoms): 380 s on 8 vCPUs (AMD EPYC).", "single points in VASP, with any trials of other spin states, by r²SCAN+rVV10, HSE06+D3(BJ) (1 atoms): 263 s on 8 vCPUs (AMD EPYC).", "single points in VASP, with any trials of other spin states, by r²SCAN+rVV10 (1 atoms): 141 s on 8 vCPUs (AMD EPYC)."]}